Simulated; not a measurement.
{"formula": "K2InSn2Cl7", "space_group": "Imm2", "property": "Bader charges", "method": {"name": "r²SCAN+rVV10, with Bader's analysis of the density", "program": "our DFT code", "known_error": "In our tests on over 100 crystals, our DFT code's and VASP's mean charges of an element differed by 0.01 e in the median, and by about 0.3 e at most, in perchlorates, where our DFT code's match a calculation with all the electrons."}, "notes": ["Sites are numbered by element in the order of the structure's list, and are given only where an element's atoms differ by 0.05 e or more.", "A Bader charge is not an oxidation state: in a salt it's usually smaller, and in an alloy it also counts how the atoms share the space.", "Our own script averages the atoms' charges, and gives any maximum of the density on a bond between two like atoms of a non-metal or metalloid to those atoms.", "The values leave out spin–orbit coupling.", "The remaining notes are on the crystal's structure and ground state.", "The gap of a halide in r²SCAN+rVV10 is typically 25 to 35% too narrow, by our tests.", "With spin–orbit coupling a gap in r²SCAN+rVV10 is usually too narrow, so it needn't be nearer the real one than the gap without."], "caution": "The crystal's structure or ground state is in some doubt; see the notes after the results.", "values": {"mean_charges_e": {"K": 0.86, "In": 0.82, "Sn": 1.3, "Cl": -0.73}, "charges_of_unlike_sites_e": {"Cl1": -0.7, "Cl2": -0.72, "Cl3": -0.8, "Cl4": -0.69}, "mean_basin_volumes_Å3": {"K": 21.6, "In": 36.2, "Sn": 23.9, "Cl": 35.6}}, "structure": {"cell": {"a": 5.576, "b": 23.839, "c": 6.042}, "sites": [["K", "4d", 0, 0.2817, 0], ["In", "2a", 0, 0, 0.4253], ["Sn", "4d", 0, 0.3891, 0.5659], ["Cl", "2b", 0, 0.5, 0.6634], ["Cl", "4d", 0, 0.1006, 0.0919], ["Cl", "4d", 0, 0.2673, 0.4937], ["Cl", "4d", 0, 0.4064, 0.1593]], "relaxed_in": "r²SCAN+rVV10", "starting_structure": "a calculated one from the Alexandria database"}, "ground_state": {"method": "r²SCAN+rVV10", "program": "our DFT code", "energy_above_hull_meV_per_atom": 119, "magnetic_order": "none"}, "notes_on_the_results": {"notes": ["The basins leave out 6% of the cell, where the density is under 0.001 electrons per bohr³.", "The remaining notes are on the crystal's structure and ground state.", "The crystal's relaxation moved far from the starting structure."]}, "run_times": {"this_property": ["Our DFT code, r²SCAN+rVV10 single point with Bader charges (12 atoms, 100 k-points): 65 s on 4 vCPUs (Intel Xeon)."]}}